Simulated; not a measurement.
{"formula": "CoP3", "space_group": "Im-3", "property": "the gap and the moments in HISS, a hybrid with two range separations", "method": {"name": "a middle-range hybrid, starting from the crystal as relaxed in r²SCAN", "program": "dft", "run_in": "HISS", "in_general": "HISS has exact exchange only at middle range (Lucero et al., 2012). Spin–orbit coupling and zero-point motion are left out. Allowing for those, in our tests it usually beat HSE06 in main-group semiconductors above 1.5 eV (tetrahedral ones mostly within 0.3), copper and silver halides, and wide-gap ionic crystals, though there it stays too narrow. Narrower gaps were too wide, and transition-metal oxides' by up to 3 eV. The DFT code gives the levels and the moments, and our own scripts find the band edges among them.", "caveats": ["If this gap lies between the filled and the empty d levels of Co, a hybrid may overstate it, since in pyrite HSE06 sets such levels over 1 eV farther apart than GW does (Zhang and Jiang, 2021, Front. Chem. 9, 747972).", "The authors of HISS fitted its three parameters partly to the band gaps of a small set of solids, and this crystal may have been among them."]}, "notes": ["The DFT code calculated the crystal as relaxed in r²SCAN, with no atom moved, in HISS, which has exact exchange only at middle range, on PBE: at most 36%, where two electrons are 0.8 Å apart, and none where they meet or are far apart."], "values": {"band_gap_by_HISS_in_eV": 0.44, "excess_of_the_least_direct_gap_over_the_band_gap_by_HISS_in_eV": 0.49}, "structure": {"cell": {"a": 7.69}, "sites": [["Co", "8c", 0.25, 0.25, 0.25], ["P", "24g", 0, 0.1455, 0.3479]], "relaxed_in": "r²SCAN", "starting_structure": "a measured one from the Crystallography Open Database"}, "notes_on_the_results": {"notes": ["Band gap (HISS): 0.44 eV, indirect, from Γ to H. The least direct gap is 0.92 eV, at Γ. If this gap lies between the filled and the empty d levels of Co, a hybrid may overstate it, since in pyrite HSE06 sets such levels over 1 eV farther apart than GW does (Zhang and Jiang, 2021, Front. Chem. 9, 747972).", "Band gap (r²SCAN): none, as the valence and conduction bands overlap, by at least 0.07 eV. The density of states at the Fermi level, averaged over about 0.1 eV, is under 0.02 per eV per atom."]}, "run_times": {"this_calculation": ["HISS single point with band energies, 2 runs (16 atoms, 4×4×4 k-mesh): 29 s (bands at 1 k-point) and 35 s (bands at 2 k-points) on 16 vCPUs (AMD EPYC)."]}}